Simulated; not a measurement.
{"formula": "CeNiC2", "space_group": "Amm2", "property": "the elastic constants, and the bulk, shear and Young's moduli", "method": {"name": "small strains, starting from the crystal as relaxed in r²SCAN+D4", "program": "our DFT code", "run_in": "r²SCAN+D4", "as_run": ["Our DFT code strained the relaxed crystal, in r²SCAN+D4."], "by_quantity": ["bulk modulus: r²SCAN+D4, Hill's mean"], "in_general": "The cell is strained slightly along each independent direction, its atoms are relaxed, and the elastic constants are read from the stresses, in the ground state's own method and magnetic order. The moduli are Hill's means for a dense polycrystal at 0 K. They say how a perfect crystal gives at first, and nothing of when it yields or breaks. Our DFT code, VASP or ABINIT gives the forces and stresses, and our own scripts fit the constants to them. Outside our DFT code they also relax the atoms, and they correct VASP's stress for its cutoff."}, "notes": ["Our DFT code strained the relaxed crystal, in r²SCAN+D4."], "structure": {"cell": {"a": 3.85, "b": 4.498, "c": 6.032}, "sites": [["Ce", "2a", 0, 0, 0], ["Ni", "2b", 0.5, 0, 0.3948], ["C", "4e", 0.5, 0.1528, 0.7038]], "relaxed_in": "r²SCAN+D4", "starting_structure": "a calculated one from the Materials Project"}, "values": {"bulk_modulus_in_GPa": 143, "shear_modulus_in_GPa": 87, "Young's_modulus_in_GPa": 218}, "notes_on_the_results": {"notes": ["Elastic constants in GPa (atoms relaxed under strains of about 2%, x along a and y in the plane of a and b): C₁₁ = 197, C₁₂ = 68.2, C₁₃ = 80.1, C₂₂ = 330, C₂₃ = 127, C₃₃ = 256, C₄₄ = 119, C₅₅ = 82.5, C₆₆ = 76.1.", "A polycrystal, by Hill's mean: bulk modulus 143 GPa, shear modulus 87.2 GPa, Young's modulus 218 GPa, Poisson's ratio 0.25.", "A scan of these strained cells with the program dftd4 found no sharp step in D4."]}, "run_times": {"this_calculation": ["Our DFT code, r²SCAN+D4 relaxation in a fixed cell for the elastic constants, 7 runs (8 atoms, 15×15×15 k-mesh, spin-polarised): from 4.1 min (5 steps) to 17 min (6 steps) on 16 vCPUs, summing to 77 min.", "dftd4, D4 dispersion coefficients under strain (8 atoms): 1 s on 4 vCPUs (AMD EPYC).", "Together these used 21 vCPU-hours."]}}